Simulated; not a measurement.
{"formula": "Zn2SiSe4", "space_group": "I-42m", "property": "Seebeck coefficient against doping and temperature", "of": {"carriers": "electrons"}, "method": {"name": "Boltzmann equation at a constant relaxation time, on r²SCAN's bands with spin–orbit coupling", "program": "The DFT code and BoltzTraP2 26.3.1", "known_error": "In our only tests with gaps over 1 eV in r²SCAN, on three oxides and TiCoSb, whose gaps reach 2.2 eV, it fell short of all 14 measured coefficients, typically by a third."}, "notes": ["BoltzTraP2 interpolated the bands from 284 k-points that symmetry leaves distinct, and misses further points near the edges by about 1 meV.", "Each mass is that of one parabolic band with as many electrons and the same conductivity or Seebeck coefficient.", "The values without an axis are for grains of all orientations side by side.", "While one sign of carrier conducts, the coefficient depends on how the relaxation time changes with energy, and not on its length. The second set of values has scattering in proportion to the density of states, which in doped crystals missed measurements by more, nearly always falling short, and sometimes had the wrong sign.", "Doping only moves the Fermi level in the static crystal's bands, which is crude at 10²¹ per cm³. Phonon drag and polarons are left out, and whether the crystal can be so doped or so heated isn't calculated.", "The remaining notes are on the crystal's structure and ground state.", "The gap in r²SCAN is typically 20 to 30% too narrow, by our tests."], "caution": "Some of these results are doubtful; see the notes after them.", "structure": {"cell": {"a": 5.719, "c": 10.269}, "sites": [["Zn", "4d", 0, 0.5, 0.25], ["Si", "2a", 0, 0, 0], ["Se", "8i", 0.2429, 0.2429, 0.1135]], "relaxed_in": "r²SCAN", "starting_structure": "a calculated one, made by putting other elements into a structure from the Materials Project or the Crystallography Open Database and relaxing it with the learned potential PET-OMat"}, "values": {"net_doping_per_cm3": [1e+18, 1e+19, 1e+20, 1e+21], "seebeck_coefficient_microvolt_per_K": {"300 K": [-308, -132, -36, null], "600 K": [-401, -212, -80, null], "900 K": [-468, -276, -135, null]}, "seebeck_coefficient_with_scattering_by_density_of_states_microvolt_per_K": {"300 K": [-257, -92, -14, null], "600 K": [-345, -159, -25, null], "900 K": [-398, -206, -46, null]}, "seebeck_coefficient_by_axis_microvolt_per_K": {"a": {"300 K": [-308, -132, -36, null], "600 K": [-400, -211, -78, null], "900 K": [-466, -275, -132, null]}, "c": {"300 K": [-308, -132, -37, null], "600 K": [-401, -213, -88, null], "900 K": [-474, -283, -149, null]}}, "conductivity_over_relaxation_time_1e18_per_ohm_m_s": {"300 K": [0.12, 1.2, 9.5, null], "600 K": [0.11, 1.1, 9.2, null], "900 K": [0.1, 1.0, 8.3, null]}, "conductivity_over_relaxation_time_by_axis_1e18_per_ohm_m_s": {"a": {"300 K": [0.15, 1.4, 12, null], "600 K": [0.14, 1.4, 11, null], "900 K": [0.12, 1.2, 9.9, null]}, "c": {"300 K": [0.068, 0.66, 5.4, null], "600 K": [0.063, 0.62, 5.3, null], "900 K": [0.058, 0.57, 4.9, null]}}, "fermi_level_above_the_conduction_band_bottom_eV": {"300 K": [-0.02, 0.06, 0.29, null], "600 K": [-0.11, 0.03, 0.27, null], "900 K": [-0.22, -0.03, 0.23, null]}, "conductivity_mass_in_electron_masses": {"300 K": [0.23, 0.24, 0.3, null], "600 K": [0.25, 0.25, 0.31, null], "900 K": [0.27, 0.28, 0.34, null]}, "seebeck_mass_in_electron_masses": {"300 K": [0.23, 0.24, 0.26, null], "600 K": [0.24, 0.25, 0.3, null], "900 K": [0.27, 0.28, 0.38, null]}, "highest_power_factor_over_relaxation_time_1e10_W_per_m_K2_s": {"300 K": 4.8, "600 K": 19, "900 K": 41}, "doping_at_that_power_factor_per_cm3": {"300 K": 4e+20, "600 K": 5e+20, "900 K": 7e+20}, "seebeck_coefficient_at_that_power_factor_microvolt_per_K": {"300 K": -44, "600 K": -82, "900 K": -111}, "with_a_coefficient_of_at_least_100_microvolt_per_K": {"highest_power_factor_over_relaxation_time_1e10_W_per_m_K2_s": {"300 K": 2.1, "600 K": 5.8}, "doping_at_that_power_factor_per_cm3": {"300 K": 1e+19, "600 K": 3e+19}, "seebeck_coefficient_at_that_power_factor_microvolt_per_K": {"300 K": -135, "600 K": -127}}, "gap_of_these_bands_eV": 2.58}, "ground_state": {"method": "r²SCAN", "program": "dft", "energy_above_hull_meV_per_atom": 12, "magnetic_order": "none"}, "notes_on_the_results": {"notes": ["The bands have a gap of 2.58 eV, against a gap of 2.58 eV without spin–orbit coupling.", "Within 0.3 eV of their bottom, the conduction bands have minima at Γ (one valley).", "A null Seebeck coefficient at one doping is where the Fermi level would lie over 0.5 eV beyond the gap, which wasn't calculated.", "The highest power factor is sought among the dopings of 10¹⁷ to 10²¹ per cm³ that give the coefficient the carriers' own sign, and leave the Fermi level within 0.5 eV of the gap. At 300, 600 and 900 K it is still rising at one of those limits. At 300 and 600 K its coefficient is under 100 μV/K in size, so the carriers' own conduction of heat would leave a poor thermoelectric."]}, "run_times": {"this_property": ["r²SCAN+SOC single point with band energies, 3 runs (7 atoms, 75 k-points): from 15 s (bands at 30 k-points) to 40 s (bands at 147 k-points) on 16 vCPUs (AMD EPYC), summing to 86 s.", "r²SCAN+SOC single point with band energies (7 atoms, 75 k-points, bands at 3 k-points): 12 s on 4 vCPUs (AMD EPYC).", "BoltzTraP2, band interpolation and Boltzmann transport (7 atoms, 14 bands, 284 irreducible k-points): 14 s on 4 vCPUs (Intel Xeon).", "BoltzTraP2, band interpolation and search for valleys (7 atoms, 14 bands, 284 irreducible k-points): 10 s on 4 vCPUs (Intel Xeon).", "Together these used 25 vCPU-minutes."]}}